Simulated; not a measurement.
{"formula": "Ta5Ru6Rh", "space_group": "Immm", "property": "optical response and colour of a metal", "method": {"name": "r²SCAN", "program": "dft", "known_error": "In our tests on 21 metals, its reflectance near 633 nm missed the measured one by 4 percentage points in the median, but by 19 to 28 in copper, TiN and AuAl₂, and in an earlier test by 38 in VN."}, "notes": ["The spectrum is that of independent particles, without local fields or spin–orbit coupling. The free electrons' damping isn't calculated, but taken as 0.1 eV. The transitions between bands are smeared by 0.1 eV, and their lifetimes, which would smooth peaks and dips, are left out.", "A reflectance is a flat surface's at normal incidence, and the colour is that of its mirror reflection in daylight. They and ε are means over polarisations. The film is free-standing and has that mean ε, and the sunlight is AM1.5G. The sphere is far smaller than the wavelength, and a value for a range is a mean over photon energy.", "The lowest plasmon is taken as the first energy at which ε₁ rises through zero with an ε₂ under 2, or under 5 if that zero is sharp. The strongest peak of energy loss can lie far higher. Over 8 eV ε₁ often grazes zero, so the plasmon can be many eV wide, and another zero could have counted. Its energy hasn't been tested against measurement."], "structure": {"cell": {"a": 4.253, "b": 6.854, "c": 12.707}, "sites": [["Ta", "2a", 0, 0, 0], ["Ta", "4i", 0, 0, 0.36], ["Ta", "4j", 0.5, 0, 0.1816], ["Ru", "4h", 0, 0.282, 0.5], ["Ru", "8l", 0, 0.2315, 0.1686], ["Rh", "2d", 0.5, 0, 0.5]], "relaxed_in": "r²SCAN", "starting_structure": "a calculated one from the Alexandria database"}, "values": {"unscreened_plasma_energy_of_free_electrons_eV": 3.08, "least_unscreened_plasma_energy_over_polarisations_eV": 2.59, "polarisation_of_plasmon_and_onset": "along a", "lowest_plasmon_eV": 15.33, "interband_onset_eV": null, "reflectance_percent": {"450 nm": 59, "550 nm": 57, "633 nm": 56, "650 nm": 55}, "permittivity_at_633_nm": {"ε1": 21, "ε2": 31}, "interband_ε2": {"0.5 eV": 55, "0.75 eV": 36, "1 eV": 30, "1.25 eV": 30, "1.5 eV": 25, "2 eV": 31, "3 eV": 32, "5 eV": 16}, "colour_CIELAB": {"L*": 80, "a*": 0, "b*": -1, "C*": 1}, "sunlight_absorbed_by_an_opaque_piece_percent": 43, "daylight_through_a_10_nm_film_percent": 12, "width_of_hyperbolic_range_eV": 0.0, "absorption_of_a_small_sphere_in_water_um2_per_um3": {"400 to 700 nm": 6.4, "700 to 1350 nm": 3.2}, "mean_interband_ε2_from_800_to_2500_nm": 33}, "ground_state": {"method": "r²SCAN", "program": "dft", "energy_above_hull_meV_per_atom": 31, "magnetic_order": "none"}, "notes_on_the_results": {"notes": ["The free electrons' plasma energy is 3.08 eV (3.8 along a, 2.7 along b and 2.6 along c). The plasmon is given for light polarised along a, where the crystal conducts best. That polarisation's ε₁ first rises through zero at 0.79 eV, but with an ε₂ of 26 that is too damped to count as a plasmon. The lowest zero that is sharp, or has little loss, is the plasmon at 15.33 eV.", "Up to 8 eV, the mean ε₂ of the transitions between bands has a local peak of 33 at 2.6 eV. For light polarised along a, the ε₂ of the transitions between bands is already over 1 at 0.3 eV, the lowest energy that is looked at, so no onset is given. A clear window, in which it stays under 1 just above the plasmon, is looked for only where the plasmon lies under 5 eV.", "At 633 nm, depending on the polarisation, it reflects 55% along a, 55% along b and 57% along c, a contrast of 3 points by the unrounded values.", "The absorption of a small sphere of it in water has no strong, clear peak between 0.5 and 5 eV, but rises to 32 μm² per μm³ by 5 eV. The sphere's plasmon needs ε₁ near −3.5 and a small ε₂.", "From 3.06 eV to 3.55 eV, ε₁ is negative for one polarisation and positive for another, and that is the widest of several such stretches. But to count as hyperbolic it has to be larger in size than ε₂ in both, and no such range is 0.05 eV wide. Within that stretch it comes nearest at 3.36 eV, where ε is −3.4 + 26i along a, 4.1 + 32i along b and −0.62 + 28i along c."]}, "run_times": {"this_property": ["r²SCAN single point with independent-particle optics (12 atoms, 320 k-points, 160-point k-mesh for the optics, 207 bands, k·p interpolation between the k-points): 2.8 min on 4 vCPUs (AMD EPYC)."]}}